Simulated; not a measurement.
{"formula": "Sr3Pd3In8", "space_group": "Immm", "property": "plasma frequency and Fermi velocity", "method": {"name": "r²SCAN", "program": "The DFT code and BoltzTraP2 26.3.1", "known_error": "In our tests on 28 metals, its plasma frequencies missed the measured ones by 13% in the median and were mostly too high, most of all in the magnets Fe and FeSn, at 1.7 and 2.6 times the measured."}, "notes": ["BoltzTraP2 interpolated the bands from 2106 irreducible k-points. The sums over the Fermi surface are at 300 K, without spin–orbit coupling. The plasma frequency is Drude's, unscreened. All electrons are taken to have one mean free path λ, which isn't calculated. Correlations that make electrons heavier are left out."], "structure": {"cell": {"a": 4.703, "b": 11.047, "c": 13.568}, "sites": [["Sr", "2a", 0, 0, 0], ["Sr", "4i", 0, 0, 0.3358], ["Pd", "2d", 0.5, 0, 0.5], ["Pd", "4h", 0, 0.2407, 0.5], ["In", "8l", 0, 0.2866, 0.1132], ["In", "8l", 0, 0.3628, 0.3243]], "relaxed_in": "r²SCAN", "starting_structure": "a calculated one from the Alexandria database"}, "values": {"plasma_frequency_eV": 3.39, "rms_fermi_velocity_1e5_m_per_s": 5.96, "resistivity_times_mean_free_path_1e-16_ohm_m2": 26.9, "lowest_plasma_frequency_eV": 3.02, "highest_plasma_frequency_eV": 3.83, "resistivity_times_mean_free_path_along_best_axis_1e-16_ohm_m2": 19.8, "resistivity_times_mean_free_path_along_worst_axis_1e-16_ohm_m2": 35.4}, "ground_state": {"method": "r²SCAN", "program": "dft", "energy_above_hull_meV_per_atom": 43, "magnetic_order": "none"}, "notes_on_the_results": {"notes": ["The plasma frequency is 3.83 eV along a, 3.28 along b and 3.02 along c, with a root mean square of 3.39. On their own k-mesh, these sums have 0.31 states per eV and atom at the Fermi level.", "The resistivity times λ is 19.8 × 10⁻¹⁶ Ω m² along a, 30.3 along b and 35.4 along c, with a harmonic mean of 26.9."]}, "run_times": {"this_property": ["r²SCAN single point with band energies, 10 runs (14 atoms, 135 k-points): from 11 s (bands at 54 k-points) to 2.0 min (bands at 1,053 k-points) on 16 vCPUs, summing to 8.7 min.", "BoltzTraP2, band interpolation and Boltzmann transport, 5 runs (14 atoms, 8 bands): from 3 s (54 irreducible k-points) to 24 s (2,106 irreducible k-points) on 4 vCPUs (Intel Xeon), summing to 41 s.", "Together these used 2.4 vCPU-hours."]}}